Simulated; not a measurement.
{"formula": "La2Rh4ZnSn3", "space_group": "P-4m2", "property": "plasma frequency and Fermi velocity", "method": {"name": "r²SCAN", "program": "The DFT code and BoltzTraP2 26.3.1", "known_error": "In our tests on 28 metals, its plasma frequencies missed the measured ones by 13% in the median and were mostly too high, most of all in the magnets Fe and FeSn, at 1.7 and 2.6 times the measured."}, "notes": ["BoltzTraP2 interpolated the bands from 637 irreducible k-points. The sums over the Fermi surface are at 300 K, without spin–orbit coupling. The plasma frequency is Drude's, unscreened. All electrons are taken to have one mean free path λ, which isn't calculated. Correlations that make electrons heavier are left out."], "values": {"plasma_frequency_eV": 3.54, "rms_fermi_velocity_1e5_m_per_s": 3.78, "resistivity_times_mean_free_path_1e-16_ohm_m2": 16.7, "lowest_plasma_frequency_eV": 2.57, "highest_plasma_frequency_eV": 3.94, "resistivity_times_mean_free_path_along_best_axis_1e-16_ohm_m2": 13.3, "resistivity_times_mean_free_path_along_worst_axis_1e-16_ohm_m2": 33.5}, "structure": {"cell": {"a": 4.439, "c": 10.72}, "sites": [["La", "2g", 0, 0.5, 0.2539], ["Rh", "1a", 0, 0, 0], ["Rh", "1b", 0.5, 0.5, 0], ["Rh", "2g", 0, 0.5, 0.6275], ["Zn", "1c", 0.5, 0.5, 0.5], ["Sn", "1d", 0, 0, 0.5], ["Sn", "2g", 0, 0.5, 0.87]], "relaxed_in": "r²SCAN", "starting_structure": "a calculated one from the Alexandria database"}, "ground_state": {"method": "r²SCAN", "program": "dft", "energy_above_hull_meV_per_atom": 27, "magnetic_order": "none"}, "notes_on_the_results": {"notes": ["The plasma frequency is 3.94 eV in the ab plane and 2.57 along c, with a root mean square of 3.54. On their own k-mesh, these sums have 0.71 states per eV and atom at the Fermi level.", "The resistivity times λ is 13.3 × 10⁻¹⁶ Ω m² in the ab plane and 33.5 along c, with a harmonic mean of 16.7."]}, "run_times": {"this_property": ["r²SCAN single point with band energies (10 atoms, 200 k-points, bands at 50 k-points): 29 s on 4 vCPUs (AMD EPYC).", "r²SCAN single point with band energies, 6 runs (10 atoms, 200 k-points): from 12 s (bands at 105 k-points) to 40 s (bands at 637 k-points) on 16 vCPUs (AMD EPYC), summing to 3.0 min.", "BoltzTraP2, band interpolation and Boltzmann transport, 4 runs (10 atoms, 9 bands): from 3 s (50 irreducible k-points) to 6 s (637 irreducible k-points) on 4 vCPUs (AMD EPYC), summing to 18 s.", "Together these used 51 vCPU-minutes."]}}